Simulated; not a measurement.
{"formula": "Mg2Co2P", "space_group": "P4/mbm", "property": "altermagnetism and spin splitting", "method": {"name": "r²SCAN", "program": "dft", "known_error": "Its classing of a given order agreed with a second analysis for all 137 antiferromagnets in our tests, so it is as sure as the calculated order and structure."}, "notes": ["The remaining notes are on the crystal's structure and ground state.", "r²SCAN puts the magnetic metals Cr, Fe and Co too low in energy beside many of their compounds, so one that has been made can seem unstable, most of all where that element is among its competing phases.", "r²SCAN can give a metal moments that are too large, or that the real one lacks, and can choose the wrong order."], "values": {"is_altermagnet": false, "largest_spin_moment_within_a_sphere_μB": 1.14}, "structure": {"cell": {"a": 5.761, "c": 4.198}, "sites": [["Mg", "4g", 0.1688, 0.6688, 0], ["Co", "4h", 0.3559, 0.8559, 0.5], ["P", "2b", 0, 0, 0.5]], "relaxed_in": "r²SCAN", "starting_structure": "a calculated one from the Alexandria database"}, "ground_state": {"method": "r²SCAN", "program": "dft", "energy_above_hull_meV_per_atom": 208, "magnetic_order": "antiferromagnetic"}, "notes_on_the_results": {"notes": ["In the calculated order, spins are parallel out to 3.13 Å, and opposed in all of the Co–Co pairs at 4.20 Å and in none at 4.42 Å. The real crystal's pattern can be another.", "It isn't an altermagnet, since a translation takes one spin's atoms to the other's, which makes the two spins' bands the same at every k-point. None of the orders that were searched is one."]}}